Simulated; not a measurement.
{"formula": "Ba2CaWO6", "space_group": "Fm-3m", "property": "elastic stiffness", "method": {"name": "r²SCAN, from the stresses under strains of about 1% with the atoms relaxed, at 0 K", "program": "dft", "known_error": "In our tests of r²SCAN on semiconductors and insulators without moments, the bulk modulus was typically 6% from the measured one (167 crystals), and the shear modulus 4%, mostly too high (57)."}, "notes": ["The constants are the independent ones, in Voigt's notation.", "The first three moduli are a polycrystal's, as Hill's means of Reuss's and Voigt's bounds, and they give the sound speeds and the Debye temperature. The hydrostatic bulk modulus is a single crystal's, in the limit of zero pressure. The minimum conductivity is Cahill's estimate of what vibrations alone would carry in the same solid fully disordered, at high temperature, and isn't the crystal's.", "An elastically stable crystal can still have unstable vibrations.", "The values leave out spin–orbit coupling.", "The remaining notes are on the crystal's structure and ground state.", "In a wide-gap oxide of Ti, V, Nb, Ta, Mo or W, the gap in r²SCAN is typically 0 to 15% below the measured edge of absorption, by our tests."], "structure": {"cell": {"a": 8.405}, "sites": [["Ba", "8c", 0.25, 0.25, 0.25], ["Ca", "4a", 0, 0, 0], ["W", "4b", 0.5, 0.5, 0.5], ["O", "24e", 0.2711, 0, 0]], "relaxed_in": "r²SCAN", "starting_structure": "a calculated one from the Materials Project"}, "values": {"bulk_modulus_GPa": 125, "shear_modulus_GPa": 70.8, "young_modulus_GPa": 179, "poisson_ratio": 0.26, "elastically_stable": true, "elastic_constants_GPa": {"C11": 246, "C12": 64.0, "C44": 59.8}, "density_g_per_cm3": 6.65, "hydrostatic_bulk_modulus_GPa": 125, "bulk_modulus_bounds_GPa": [125, 125], "shear_modulus_bounds_GPa": [69.3, 72.3], "universal_anisotropy_index": 0.21, "bulk_over_shear_modulus": 1.76, "young_moduli_along_x_y_z_GPa": [220, 220, 220], "linear_compressibilities_along_x_y_z_per_TPa": [2.67, 2.67, 2.67], "longitudinal_sound_speed_km_per_s": 5.74, "transverse_sound_speed_km_per_s": 3.26, "mean_sound_speed_km_per_s": 3.63, "debye_temperature_K": 439, "minimum_lattice_thermal_conductivity_W_per_m_K": 1.1}, "ground_state": {"method": "r²SCAN", "program": "dft", "energy_above_hull_meV_per_atom": 0, "magnetic_order": "none"}, "run_times": {"this_property": ["r²SCAN relaxation in a fixed cell for the elastic constants, 2 runs (10 atoms, 5×5×5 k-mesh, 4 steps): 16 s each on 4 vCPUs (AMD EPYC)."]}}